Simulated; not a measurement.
{"formula": "Zn2GeTe4", "space_group": "I-42m", "property": "band gap", "method": {"name": "HSE06, without phonons or spin–orbit coupling, but for the values that name the coupling", "program": "dft", "known_error": "In our tests on 150 semiconductors to which it gave 1 to 4 eV, HSE06 missed the measured gap by 0.3 eV on average, and was up to about 1 eV too narrow in ionic ones."}, "notes": ["The change that spin–orbit coupling makes to the gap is from HSE06 made self-consistent with it.", "In our tests on 16 gaps under 4 eV, HSE06 with the coupling was 0.2 eV narrower than measured on average, and it can be 1 eV narrower in an ionic crystal.", "Coordinates of k are in the reciprocal axes of the conventional cell."], "values": {"band_gap_eV": 1.12, "gap_type": "indirect", "valence_top_at": "Γ", "conduction_bottom_at": "zone-boundary point k = (0, 0, 1)", "least_direct_gap_eV": 1.62, "least_direct_gap_at": "Γ", "band_gap_with_spin_orbit_eV": 0.86, "least_direct_gap_with_spin_orbit_eV": 1.32}, "structure": {"cell": {"a": 6.056, "c": 11.534}, "sites": [["Zn", "4d", 0, 0.5, 0.25], ["Ge", "2a", 0, 0, 0], ["Te", "8i", 0.2398, 0.2398, 0.3828]], "relaxed_in": "r²SCAN+rVV10", "starting_structure": "a calculated one, made by putting other elements into a structure from the Materials Project or the Crystallography Open Database and relaxing it with the learned potential PET-OMat"}, "ground_state": {"method": "r²SCAN+rVV10", "program": "dft", "energy_above_hull_meV_per_atom": 17, "band_gap_eV": 0.71, "band_gap_with_spin_orbit_eV": 0.48, "magnetic_order": "none"}, "run_times": {"this_property": ["HSE06 single point with band energies, 2 runs (7 atoms): 14 s (16 k-points, bands at 1 k-point) and 41 s (75 k-points, bands at 3 k-points) on 16 vCPUs.", "HSE06+SOC single point with band energies (7 atoms, 16 k-points, bands at 1 k-point): 72 s on 16 vCPUs (AMD EPYC).", "Together these used 34 vCPU-minutes."]}}